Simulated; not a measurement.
{"formula": "Sc2MgPt9", "space_group": "P4/mmm", "property": "electric field gradients and quadrupole couplings", "method": {"name": "r²SCAN", "program": "dft", "known_error": "These runs use's own PAW data, which differ from the ground state's."}, "notes": ["The gradients are for atoms at rest. Vzz is the tensor's principal value of largest size. A coupling is the size of eQVzz/h, for the isotope's tabulated quadrupole moment Q (Stone, IAEA, INDC(NDS)-0833, 2021). A site's number counts its element's sites in the structure's order.", "Spin–orbit coupling is left out, which can move the gradients at and beside Pt. In our tests it moved some heavy elements' by next to nothing, and Bi's in Bi₂Se₃ by over half."], "caution": "Some of these results are doubtful; see the notes after them.", "structure": {"cell": {"a": 3.963, "c": 11.875}, "sites": [["Sc", "2g", 0, 0, 0.3304], ["Mg", "1a", 0, 0, 0], ["Pt", "1c", 0.5, 0.5, 0], ["Pt", "2e", 0, 0.5, 0.5], ["Pt", "2h", 0.5, 0.5, 0.3323], ["Pt", "4i", 0, 0.5, 0.1644]], "relaxed_in": "r²SCAN", "starting_structure": "a calculated one from the Alexandria database"}, "values": {"sites": {"Sc": {"Vzz_1e21_V_per_m2": -0.06, "asymmetry": 0.0, "isotope": "45Sc", "quadrupole_coupling_size_MHz": 0.314, "highest_NQR_line_MHz": 0.067}, "Mg": {"Vzz_1e21_V_per_m2": 0.05, "asymmetry": 0.0, "isotope": "25Mg", "quadrupole_coupling_size_MHz": 0.243, "highest_NQR_line_MHz": 0.073}, "Pt1": {"Vzz_1e21_V_per_m2": -1.47, "asymmetry": 0.0, "Vzz_axis": "along c"}, "Pt2": {"Vzz_1e21_V_per_m2": -7.24, "asymmetry": 0.29, "Vzz_axis": "at right angles to c"}, "Pt3": {"Vzz_1e21_V_per_m2": -9.14, "asymmetry": 0.0, "Vzz_axis": "along c"}, "Pt4": {"Vzz_1e21_V_per_m2": -6.16, "asymmetry": 0.23, "Vzz_axis": "at right angles to c"}}}, "ground_state": {"method": "r²SCAN", "program": "dft", "energy_above_hull_meV_per_atom": 2, "magnetic_order": "none"}, "notes_on_the_results": {"notes": ["By Löwdin's projections in the DFT code, Pt2's d orbitals hold 8.98 electrons, and dxy + dx²−y² − (dxz + dyz)/2 − dz² is +0.07, with z along the axis of Vzz; Pt3's d orbitals hold 8.98 electrons, and dxy + dx²−y² − (dxz + dyz)/2 − dz² is +0.07, with z along the axis of Vzz; Pt4's d orbitals hold 9.03 electrons, and dxy + dx²−y² − (dxz + dyz)/2 − dz² is +0.11, with z along the axis of Vzz. These counts move charge from anions to cations, so they compare only between sites with like neighbours, and to about 0.03 electron. A positive imbalance makes Vzz more positive, but uneven p orbitals, which aren't counted, often outweigh it.", "The gradient at Pt1, Pt2, Pt3 and Pt4 is what is left of large parts that cancel.", "At Sc and Mg, a coarser mesh of k-points may change the gradient by up to a quarter, or by 0.04 × 10²¹ V/m² where it is small.", "We haven't compared a gradient at Pt1, Pt2, Pt3 and Pt4 with measurement, so the known error doesn't cover it."]}, "run_times": {"this_property": ["r²SCAN single point with electric field gradients (12 atoms, 1,014 k-points): 1.8 min on 4 vCPUs (Intel Xeon).", "r²SCAN single point with electric field gradients on a coarser k-mesh as a check (12 atoms, 486 k-points): 52 s on 4 vCPUs (Intel Xeon).", "r²SCAN single point (12 atoms, 486 k-points): 36 s on 4 vCPUs (AMD EPYC).", "Together these used 13 vCPU-minutes."]}}